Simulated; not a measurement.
{"formula": "VCr2Ga", "space_group": "P4_2/mmc", "property": "Bader charges", "method": {"name": "r²SCAN, with Bader's analysis of the density", "program": "our DFT code", "known_error": "In our tests on over 100 crystals, our DFT code's and VASP's mean charges of an element differed by 0.01 e in the median, and by about 0.3 e at most, in perchlorates, where our DFT code's match a calculation with all the electrons."}, "notes": ["A Bader charge is not an oxidation state: in a salt it's usually smaller, and in an alloy it also counts how the atoms share the space.", "Our own script averages the atoms' charges, and gives any maximum of the density on a bond between two like atoms of a non-metal or metalloid to those atoms.", "Electrons between the atoms, as in an electride, count as an atom's unless the density has a maximum there.", "The remaining notes are on the crystal's structure and ground state.", "r²SCAN can give a metal moments that are too large, or that the real one lacks, and can choose the wrong order.", "r²SCAN's large moments on Cr made several metals' volumes over 5% too large in our tests."], "caution": "The crystal's structure or ground state is in some doubt; see the notes after the results.", "values": {"mean_charges_e": {"V": 0.51, "Cr": 0.21, "Ga": -0.93}, "mean_basin_volumes_Å3": {"V": 12.4, "Cr": 13.3, "Ga": 17.4}}, "structure": {"cell": {"a": 4.857, "c": 4.779}, "sites": [["V", "2e", 0, 0, 0.25], ["Cr", "4k", 0.2502, 0.5, 0.5], ["Ga", "2c", 0, 0.5, 0]], "relaxed_in": "r²SCAN", "starting_structure": "a calculated one from the Open Quantum Materials Database"}, "ground_state": {"method": "r²SCAN", "program": "our DFT code", "energy_above_hull_meV_per_atom": null, "magnetic_order": "antiferromagnetic"}, "notes_on_the_results": {"notes": ["The remaining notes are on the crystal's structure and ground state.", "In its magnetic order, a distortion strains the crystal by up to 0.9% and shifts atoms by up to 0.05 Å, which is averaged out in the structure that is given."]}, "run_times": {"this_property": ["Our DFT code, r²SCAN single point with Bader charges (8 atoms, 768 k-points, spin-polarised): 4.5 min on 4 vCPUs (Intel Xeon)."]}}